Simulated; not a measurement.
{"formula": "K4SnO4", "space_group": "P-1", "property": "point defect", "of": {"defect": "Sb on Sn's site"}, "method": {"name": "HSE06 supercell at one k-point, with the atoms held where r²SCAN left them after a search in PBEsol, and corrected for its size", "program": "VASP 6.6.1, with our DFT code for the band gap and the permittivities, and pydefect 0.10.1 for the correction"}, "notes": ["Charges from +1 to −1 were calculated, in a supercell of 54 atoms whose images lie 10.7 Å apart. There, at one mean-value k-point, away from Γ, VASP relaxed twelve defect structures with PBEsol, and then, with r²SCAN, the best at each charge that the defect held. A relaxation stops, often at its first step in the second functional, once it is predicted to gain under 4 meV more in the first or 8 meV in the second, and that gain is counted. One that runs out of steps may have up to 50 meV left. The size correction (after Kumagai and Oba) uses a static permittivity of 6.7 to 8.1 by axis.", "Only the nearest neighbours are listed, so longer bonds may be left out.", "The remaining notes are on the crystal's structure and ground state.", "The gap in r²SCAN is typically 20 to 30% too narrow, by our tests."], "caution": "Some of these results are doubtful; see the notes after them.", "values": {"host_band_gap_eV": 4.01, "stable_charges": null, "transition_levels": [{"charges": "+1/-1", "above_valence_band_eV": null, "below_conduction_band_eV": null}]}, "structure": {"cell": {"a": 6.502, "b": 6.516, "c": 9.736, "alpha": 71.77, "beta": 79.76, "gamma": 67.15}, "sites": [["K", "2i", 0.2224, 0.4604, 0.1157], ["K", "2i", 0.2417, 0.2622, 0.5258], ["K", "2i", 0.2573, 0.9129, 0.3314], ["K", "2i", 0.2746, 0.0112, 0.9409], ["Sn", "2i", 0.2785, 0.6549, 0.7467], ["O", "2i", 0.0327, 0.7964, 0.8787], ["O", "2i", 0.1324, 0.66, 0.585], ["O", "2i", 0.4641, 0.3419, 0.8544], ["O", "2i", 0.4679, 0.8468, 0.6921]], "relaxed_in": "r²SCAN", "starting_structure": "a measured one from the Crystallography Open Database"}, "ground_state": {"method": "r²SCAN", "program": "our DFT code", "energy_above_hull_meV_per_atom": 0, "magnetic_order": "none"}, "notes_on_the_results": {"notes": ["VASP then ran HSE06 on two of the defect's structures and on the perfect cell, with the atoms held. Those are the states that were stable in r²SCAN or might become so, and the hybrid hasn't tested any other charge. The valence-band top is the perfect cell's highest level, moved by r²SCAN's step from its k-point to the true top, and the gap of 4.0 eV is HSE06's by our DFT code. These values leave out spin–orbit coupling, which hardly changes the ground state's gap.", "As the Fermi level rises through the gap, the defect's charge seems to go from +1 to −1. (+1/−1) isn't settled: at a charge of 0, the search for a trapped electron found only one that has at most a quarter of its orbital on any one atom, and whose depth this method can't give. Such a carrier can still be a small polaron that one atom shares with its neighbours. By r²SCAN or r²SCAN+rVV10, with the self-interaction taken out, most that we examined had over two thirds of their orbital on seven atoms. Whatever that state's energy, the charges +1 and −1 cross 3.65 eV above the valence-band top and 0.36 eV below the conduction-band bottom, so the donor level is at least that deep. The charge of −1 may not be stable at all, since the state at a charge of 0 may lie lower.", "Counting from the valence-band top, the study from r²SCAN's energies, in the same gap, has (+1/−1) unsettled at 3.50 eV. Not all of that study's levels are settled.", "At a charge of +1, it has 4 O at 1.89 Å, where Sn had 4 O at 1.98 Å. At a charge of −1, it has 4 O at 1.99 to 2.17 Å, where Sn had 4 O at 1.98 Å, and lies 0.3 Å off the site, and one O atom has moved 1.4 Å off its site.", "At a charge of −1, HSE06 leaves a force of 0.8 eV/Å, net of any in the perfect cell, on an atom, so that state might gain up to some tenths of an eV by relaxing.", "HSE06 often makes so wide a gap too narrow, by a few tenths of an eV or, in the widest, by over 2 eV, so levels may lie further from one edge or both than is given, and one just inside the true gap may be missed."], "on_the_method": {"known_error": "Twenty donors' levels were 0.13 eV from measured ones on average, but the eight deeper than 0.1 eV were 0.3 off and the worst 1.2."}}, "run_times": {"this_property": ["Our DFT code, r²SCAN single point (18 atoms, 32 k-points): 11 s on 4 vCPUs (AMD EPYC 9R14).", "Our DFT code, HSE06 single point with band energies (18 atoms, 32 k-points, bands at 1 k-point): 6.8 min on 16 vCPUs (AMD EPYC).", "Our DFT code, r²SCAN single point with band energies (18 atoms, 60 k-points, bands at 4 k-points): 9 s on 16 vCPUs (AMD EPYC).", "Our DFT code, r²SCAN DFPT Γ-point phonons, permittivity and Born charges with their ground state (18 atoms, 32 k-points, further k-points of its own for the field's response): 52 s on 16 vCPUs (AMD EPYC).", "pydefect, finite-size charge corrections, 18 runs: 2 to 3 s each on 4 vCPUs, summing to 39 s.", "Its runs, timed or not, include those on the perfect crystal, and the semilocal search for the defect's structures."]}}